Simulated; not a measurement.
{"formula": "Cu2Mn(AsO4)2", "space_group": "P-1", "property": "dielectric response", "method": {"name": "r²SCAN+U (U = 1.7 eV on Mn) finite displacements for the vibrations and the Born charges, by forces and Berry phases, and HSE06 perturbation theory for the electronic permittivity, at 0 K, in its magnetic order", "program": "dft", "known_error": "In our tests of this method on magnetic insulators in which HSE06 gave a value, most of them with a U, the electronic permittivity was typically 5% from the measured one (12 crystals, whose mean errors reached 10%), and the static one typically 7% (15, many measured at room temperature, whose mean errors reached 21%)."}, "notes": ["Perturbation theory here doesn't take r²SCAN with spin, so the electronic permittivity is HSE06's, on the same structure.", "The indices and the reflectance, at normal incidence, hold well below the gap and above the vibrations, and the polarisability is by Clausius and Mossotti's relation. A single permittivity is a mean over directions, and the single index and the reflectance follow from the mean electronic permittivity. The principal indices are listed lowest first, and the birefringence is their spread.", "Tensors have x along a and y in the plane of a and b, and a Born tensor is that of the atom at its site's listed position, with a row for each direction of the field. An element's sites are numbered in the structure's order.", "The listed frequencies are harmonic, at Γ and transverse, with each degenerate set given once. Stability away from Γ wasn't calculated.", "The remaining notes are on the crystal's structure and ground state.", "r²SCAN binds monovalent Cu in oxides too weakly against divalent Cu and the metal, by about 0.1 eV for each Cu atom in our test against measurement. So it makes Cu₂O unstable against CuO and Cu, though the real one is stable.", "r²SCAN+U can choose the wrong magnetic order, or give one to a crystal that really has none."], "caution": "Some of these results are doubtful; see the notes after them.", "values": {"static_permittivity": 17.4, "electronic_permittivity": 3.62, "ionic_permittivity": 13.8, "refractive_index": 1.9, "principal_refractive_indices": [1.863, 1.904, 1.94], "birefringence": 0.077, "reflectance_below_the_gap": 0.097, "electronic_polarisability_Å3_per_formula_unit": 17.4, "static_permittivity_tensor": [[12.1, 1.1, 3.1], [1.1, 22.5, 11.6], [3.1, 11.6, 17.6]], "electronic_permittivity_tensor": [[3.64, -0.01, 0.11], [-0.01, 3.59, 0.1], [0.11, 0.1, 3.63]], "born_charges_e": [{"site": "Cu", "mean": 2.32, "tensor": [[2.27, 0.22, 0.09], [-0.25, 2.01, -0.06], [0.34, -0.04, 2.68]]}, {"site": "Mn", "mean": 2.56, "tensor": [[2.76, 0.09, 0.48], [0.29, 3.0, 0.37], [0.06, -0.1, 1.91]]}, {"site": "As", "mean": 3.7, "tensor": [[3.82, -0.65, 0.18], [0.31, 3.55, 0.56], [-0.38, 0.61, 3.73]]}, {"site": "O1", "mean": -1.74, "tensor": [[-2.01, 0.62, -0.14], [0.31, -2.02, -0.08], [-0.08, -0.06, -1.19]]}, {"site": "O2", "mean": -1.77, "tensor": [[-1.57, -0.26, 0.16], [-0.21, -1.29, -0.18], [0.52, 0.14, -2.44]]}, {"site": "O3", "mean": -1.86, "tensor": [[-2.73, -0.06, -0.25], [-0.39, -1.63, 0.11], [-0.1, 0.18, -1.22]]}, {"site": "O4", "mean": -1.93, "tensor": [[-1.15, 0.08, -0.28], [0.09, -2.12, -0.52], [-0.32, -0.78, -2.51]]}], "infrared_active_frequencies_cm-1": [37, 128, 163, 177, 209, 218, 242, 273, 312, 330, 361, 425, 451, 517, 764, 771, 801, 847], "permittivity_that_each_adds": [7.62, 1.5, 0.94, 0.32, 0.39, 0.5, 0.31, 0.12, 0.13, 0.2, 0.25, 0.18, 0.46, 0.19, 0.24, 0.28, 0.08, 0.1], "other_optical_frequencies_cm-1": [98, 107, 134, 152, 160, 193, 226, 307, 344, 393, 399, 422, 450, 505, 757, 764, 809, 858], "highest_polar_longitudinal_frequency_cm-1": 912}, "structure": {"cell": {"a": 5.432, "b": 5.225, "c": 6.318, "alpha": 77.08, "beta": 90.7, "gamma": 64.61}, "sites": [["Cu", "2i", 0.2898, 0.2472, 0.2964], ["Mn", "1a", 0, 0, 0], ["As", "2i", 0.3356, 0.4037, 0.778], ["O", "2i", 0.0943, 0.7528, 0.7043], ["O", "2i", 0.2492, 0.2195, 0.0018], ["O", "2i", 0.3475, 0.6118, 0.1784], ["O", "2i", 0.3592, 0.1948, 0.6022]], "relaxed_in": "r²SCAN+U (U = 1.7 eV on Mn)", "starting_structure": "a calculated one from the Open Quantum Materials Database"}, "ground_state": {"method": "r²SCAN+U", "program": "dft", "energy_above_hull_meV_per_atom": 32, "magnetic_order": "antiferromagnetic"}, "notes_on_the_results": {"notes": ["Of the 13.8 that the ions add to the mean permittivity, 7.62 comes from the vibration at 37 cm⁻¹ (kinetic energy 77% Mn) and 1.50 from that at 128 cm⁻¹ (59% Cu, 17% O and 15% Mn). The polar vibrations' mean frequency, weighted by what each adds and taken over inverse squares, is 49 cm⁻¹.", "The lowest optical vibration's kinetic energy is 77% Mn, and the highest one's 92% O.", "Where the gap without exact exchange is narrow or closed, as it is here, HSE06's electronic permittivity can be far off.", "The structure's symmetry forbids piezoelectricity.", "For comparison, the crystal was relaxed again and calculated wholly in PBEsol, with a U of 7 eV on Cu and 3.9 eV on Mn. Its volume there is 0.5% larger. Its gap on the k-mesh is then 1.33 eV. That gives a mean electronic permittivity of 4.80 and no firm static one, with the lowest vibration at 23 cm⁻¹. That relaxation, and any run in PBEsol with phonons or Berry phases, count in this record's times, but not in its values.", "The remaining notes are on the crystal's structure and ground state.", "The crystal's relaxation moved far from the starting structure.", "Another structure of this formula, one from OQMD in space group P1, lies 6 meV per atom below the crystal.", "The crystal has moments on Cu, which has no U, and in our tests on such compounds the gap in r²SCAN+U was typically a third of HSE06's."]}, "run_times": {"this_property": ["r²SCAN+U finite-difference Γ-point phonons with their ground state, 2 runs (26 atoms, spin-polarised): 28 min (72 k-points) and 97 min (288 k-points) on 16 vCPUs (Intel Xeon).", "r²SCAN+U single point with Berry-phase polarisation, 40 runs (26 atoms, 147 k-points, spin-polarised): 55 s to 3.4 min each on 16 vCPUs, summing to 81 min.", "HSE06 single point (26 atoms, 30 k-points, spin-polarised): 2.0 min on 16 vCPUs (Intel Xeon).", "HSE06 DFPT permittivity and Born charges with their ground state (26 atoms, 30 k-points, further k-points of its own for the field's response, spin-polarised): 14 min on 32 vCPUs (Intel Xeon).", "PBEsol+U single point, 3 runs (26 atoms, spin-polarised): from 14 s (32 k-points) to 36 s (140 k-points) on 16 vCPUs (Intel Xeon), summing to 65 s.", "PBEsol+U search for the lowest filling of the orbitals (26 atoms, 12 k-points, spin-polarised, light settings): 15 s on 4 vCPUs (Intel Xeon).", "PBEsol+U relaxation (26 atoms, 32 k-points, spin-polarised, 6 steps): 20 s on 16 vCPUs (Intel Xeon).", "PBEsol+U single point with band energies, 3 runs (26 atoms, 140 k-points, spin-polarised): from 60 s (bands at 45 k-points) to 83 s (bands at 131 k-points) on 16 vCPUs (Intel Xeon), summing to 3.5 min.", "PBEsol+U DFPT Γ-point phonons, permittivity and Born charges with their ground state (26 atoms, 72 k-points, further k-points of its own for the field's response, spin-polarised): 9.7 min on 16 vCPUs (Intel Xeon).", "PBEsol+U DFPT Γ-point phonons with their ground state (26 atoms, 288 k-points, spin-polarised): 40 min on 16 vCPUs (Intel Xeon).", "Together these used 77 vCPU-hours."]}}